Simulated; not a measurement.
{"material": "amorphous SiO₂/largely crystalline HfO₂ with an oxide layer of 75% Ge and 25% Dy", "family": "dipole layers between amorphous silica and largely crystalline hafnia", "design": {"dopant": "Dy", "codopant": "Ge", "share": 75}, "added_cations_1e14_per_cm2": {"Dy": 1.81, "Ge": 5.44}, "method": "Learned potentials made this structure. NEP89 quenched the two films, and PET-MAD relaxed them, and then, with every mass set to 25 u, melted the middle of the stack at 5000 K, held it at 3200 K for 4.5 ps, cooled it to 1400 K in 9 ps and then to 100 K, and relaxed it. r²SCAN in our DFT code at 500 eV (PAW, Γ point, dipole correction) then relaxed it for up to 12 steps, towards 0.12 eV/Å. Atoms tagged 0 stayed where the potentials put them, and those tagged 2 moved as one body. The undoped stacks' and crystalline oxides' values were calculated beforehand in our DFT code, with the same PAW files. A threshold shift is the vacuum step of a blank, which is the same stack with a layer of HfO₂, less this stack's. The learned potential is poor for open 4f shells, so it melted Y in place of Dy, and only the DFT relaxation tells the two apart. There Dy is trivalent, with its 4f electrons held in the core, so their levels are left out of the gap.", "check_against_measurements": "This method missed its check: for six elements, differences between mean shifts were 0.32 V off, where 0.25 was allowed and predicting no change gives 0.44. That supports a large change's direction, and not its size. The other quantities are unchecked. Measured with Dy alone, in other stacks: about −0.25 V from a 1 nm cap, of which an unknown share reached the interface (Van Elshocht et al., Journal of Vacuum Science and Technology B 27, 209, 2009). No measured shift was compared for Ge.", "limits": "There is no silicon channel, gate metal or fixed charge, and the layer was put at the interface by hand. The potentials have no explicit long-range electrostatics. PET-MAD's energies favour large dipoles more than r²SCAN's do, so it probably exaggerates differences between layers. The slab's free faces can set its gap. The melt's height is fixed by an assumed volume for each oxide, which the added thickness mostly repeats.", "note": "This is one small glass. Its step scatters from glass to glass by 0.6 to 1.2 V, depending on the layer, so only the mean of many is a prediction. A state's shares are as our DFT code divides it among the atoms, and another division would give other shares.", "caution": "Some of these results are doubtful; see the notes after them.", "zero_of_the_shifts": "The blank only adds HfO₂ to HfO₂, which should shift nothing, yet its vacuum step lies 0.26 ± 0.05 V from that of the stack with no layer, for an unknown cause. So the zero of these shifts is unsure by about that much, and those from the blank were mostly more negative than the measured ones. This layer's mean shift is negative from the blank and positive from the stack with no layer, so the calculation doesn't show which way it moves a threshold.", "threshold_shift_of_all_cells_V": {"mean": -0.14, "standard_error": 0.072, "cells": 127, "mean_from_the_stack_with_no_layer": 0.128}, "r2SCAN": {"vacuum_step_hafnia_less_silica_eV": -1.631, "slab_gap_eV": 3.87, "highest_filled_state_shares": {"O": 0.94, "Si": 0.03, "Hf": 0.01, "Ge": 0.0, "Dy": 0.02}, "lowest_empty_state_shares": {"O": 0.59, "Si": 0.01, "Hf": 0.09, "Ge": 0.3, "Dy": 0.01}, "threshold_shift_V": -0.223, "largest_force_left_eV_per_angstrom": 0.099, "dopants": {"Dy": {"effective_coordination_number": 4.55, "oxygen_bond_angstrom": 2.217, "share_of_its_oxygens_on_Si": 0.33, "share_of_its_oxygens_on_Hf": 0.56}, "Ge": {"effective_coordination_number": 4.03, "oxygen_bond_angstrom": 1.77, "share_of_its_oxygens_on_Si": 0.25, "share_of_its_oxygens_on_Hf": 0.45}}, "Si_O_Si_bridges": 42, "oxygens_on_one_Si": 12, "O_O_bonds": 0}, "structure_from_the_learned_potentials": {"cell_angstrom": [10.5, 10.5, 29.0], "elements": "O O O O O O O O O O Si O O Si O Si O Si Si Si O O Si O Si Si O O O O O O O O O Si Si Si Si O O O O Si Si Si Si O O O O O O Si O Si Si Si O Si Si O O O Si O O O O O O O Hf O O Hf O O O Hf Hf O Hf O Hf Hf Hf Hf O Hf O O Hf O O O Hf Hf Hf O O O O O O O O O O O O Hf Hf O Hf Hf O O O Hf O O Hf O O O O O Hf O O O O O O Hf O O Hf O O O O Hf O O O O Ge O O Ge O Ge O O O Ge O Dy Ge O O Ge O Dy O", "tags": "00000010100110011001011100111000000101111111001101010010101110101011111111121122221111221121212211222221111222121122121111112121212212212211222211111111111111111111111", "positions_angstrom": [[5.554, 1.892, 6.373], [6.562, 4.452, 5.865], [10.26, 9.547, 7.811], [0.335, 1.472, 8.929], [4.855, 10.169, 7.738], [3.696, 0.195, 5.397], [8.552, 5.403, 11.705], [0.95, 10.071, 5.484], [1.319, 2.442, 16.499], [6.982, 8.707, 7.839], [5.445, 3.518, 6.667], [2.93, 8.564, 14.913], [4.364, 1.065, 11.66], [2.313, 3.588, 6.301], [0.058, 5.784, 8.076], [3.479, 7.15, 9.572], [2.172, 5.693, 12.64], [0.138, 5.9, 6.462], [1.889, 1.726, 8.533], [2.989, 9.421, 13.513], [4.656, 7.613, 8.643], [2.325, 6.632, 8.574], [2.308, 8.954, 16.386], [7.956, 3.709, 9.858], [2.177, 0.62, 5.857], [10.296, 10.442, 9.139], [6.521, 6.702, 12.779], [1.592, 1.699, 12.042], [9.91, 3.113, 11.818], [8.821, 9.131, 5.78], [3.919, 3.954, 6.21], [5.776, 3.847, 8.257], [0.394, 7.495, 6.112], [2.238, 0.575, 7.466], [6.264, 9.827, 5.597], [5.172, 10.158, 11.617], [7.304, 8.705, 6.225], [3.039, 1.952, 11.337], [0.995, 6.102, 9.345], [5.123, 9.473, 16.211], [8.801, 10.409, 9.893], [3.769, 5.954, 10.622], [1.736, 8.871, 12.561], [2.686, 4.953, 11.293], [7.601, 5.665, 6.307], [6.919, 4.729, 9.061], [1.469, 8.59, 10.985], [4.383, 9.175, 12.646], [7.612, 5.646, 7.93], [3.376, 3.525, 11.605], [9.173, 5.46, 5.861], [0.766, 9.848, 10.285], [2.057, 3.175, 7.849], [10.387, 9.056, 6.268], [2.953, 8.461, 10.35], [5.102, 0.3, 6.253], [7.335, 6.439, 11.388], [5.566, 8.991, 8.603], [1.416, 4.812, 10.257], [0.43, 2.454, 12.908], [8.44, 3.76, 11.451], [7.103, 7.134, 5.77], [7.8, 7.876, 10.775], [1.957, 2.213, 5.435], [1.533, 5.174, 14.034], [1.336, 4.87, 5.951], [5.541, 9.554, 10.127], [6.415, 5.74, 10.234], [10.19, 1.552, 14.061], [0.613, 7.271, 10.456], [2.875, 1.65, 9.767], [6.736, 10.345, 12.102], [4.881, 2.912, 18.31], [8.786, 2.374, 16.301], [1.371, 7.677, 16.676], [1.418, 7.155, 22.07], [9.076, 9.382, 12.67], [4.428, 3.726, 16.402], [8.418, 5.79, 23.546], [10.168, 4.49, 23.175], [4.921, 1.906, 22.074], [4.921, 5.787, 23.543], [10.067, 5.639, 19.444], [6.697, 6.896, 18.01], [10.237, 10.477, 19.494], [10.194, 7.299, 15.889], [6.666, 9.739, 23.172], [6.671, 4.494, 23.173], [8.279, 1.657, 19.865], [6.681, 0.251, 19.532], [6.667, 8.267, 21.781], [10.204, 1.405, 18.083], [1.417, 1.905, 22.075], [3.58, 1.349, 17.796], [1.417, 8.595, 23.596], [8.416, 0.537, 23.55], [5.089, 8.241, 17.92], [8.343, 8.185, 18.419], [10.166, 9.741, 23.174], [3.169, 3.016, 21.789], [10.168, 3.017, 21.787], [8.415, 8.596, 23.593], [4.922, 3.347, 23.6], [6.506, 1.38, 17.771], [7.516, 4.797, 14.888], [4.861, 6.947, 19.896], [4.997, 1.624, 19.961], [4.915, 0.537, 23.545], [10.168, 8.266, 21.783], [3.168, 8.268, 21.783], [1.46, 9.62, 19.728], [8.418, 7.155, 22.068], [3.279, 5.663, 19.451], [1.417, 6.423, 19.818], [4.917, 7.155, 22.069], [3.169, 4.49, 23.176], [1.557, 1.712, 19.759], [1.419, 5.786, 23.544], [8.463, 6.903, 19.991], [6.655, 5.455, 19.451], [1.644, 10.432, 16.284], [0.243, 6.017, 14.525], [10.335, 0.916, 16.03], [9.795, 9.354, 17.762], [8.419, 3.348, 23.6], [5.605, 1.573, 15.29], [10.166, 5.738, 21.588], [8.387, 9.558, 19.931], [8.418, 1.904, 22.075], [4.962, 9.573, 19.488], [1.418, 3.344, 23.603], [3.161, 0.489, 21.589], [4.913, 4.397, 19.708], [3.168, 5.74, 21.589], [10.164, 0.488, 21.59], [3.155, 0.104, 19.386], [4.918, 8.595, 23.596], [6.665, 0.489, 21.589], [8.514, 2.888, 18.266], [9.515, 6.555, 17.646], [1.415, 0.536, 23.548], [6.67, 5.739, 21.586], [6.671, 3.017, 21.786], [3.167, 9.742, 23.174], [1.196, 3.604, 13.794], [2.923, 0.459, 13.933], [2.647, 5.294, 15.187], [3.912, 6.358, 17.557], [1.334, 2.746, 18.266], [7.762, 0.096, 15.195], [2.733, 3.86, 18.585], [6.827, 6.279, 14.45], [5.292, 6.472, 15.29], [4.121, 5.412, 16.068], [7.419, 3.046, 12.446], [8.423, 4.432, 19.701], [6.712, 3.897, 18.034], [8.06, 9.546, 11.229], [8.005, 7.636, 14.959], [7.449, 2.673, 14.528], [8.514, 9.262, 14.302], [6.906, 9.458, 17.827], [10.471, 3.892, 18.474], [6.267, 0.261, 16.288], [3.182, 9.03, 17.78], [3.274, 1.683, 15.597], [10.039, 9.253, 15.163]]}, "structure_after_r2SCAN": {"cell_angstrom": [10.5, 10.5, 29.0], "elements": "O O O O O O O O O O Si O O Si O Si O Si Si Si O O Si O Si Si O O O O O O O O O Si Si Si Si O O O O Si Si Si Si O O O O O O Si O Si Si Si O Si Si O O O Si O O O O O O O Hf O O Hf O O O Hf Hf O Hf O Hf Hf Hf Hf O Hf O O Hf O O O Hf Hf Hf O O O O O O O O O O O O Hf Hf O Hf Hf O O O Hf O O Hf O O O O O Hf O O O O O O Hf O O Hf O O O O Hf O O O O Ge O O Ge O Ge O O O Ge O Dy Ge O O Ge O Dy O", "tags": "00000010100110011001011100111000000101111111001101010010101110101011111111121122221111221121212211222221111222121122121111112121212212212211222211111111111111111111111", "positions_angstrom": [[5.554, 1.892, 6.373], [6.562, 4.452, 5.865], [10.26, 9.547, 7.811], [0.335, 1.472, 8.929], [4.855, 10.169, 7.738], [3.696, 0.195, 5.397], [8.659, 5.415, 11.6], [0.95, 10.071, 5.484], [1.466, 2.4, 16.299], [6.982, 8.707, 7.839], [5.445, 3.518, 6.667], [3.06, 8.514, 14.798], [4.46, 1.068, 11.61], [2.313, 3.588, 6.301], [0.058, 5.784, 8.076], [3.471, 7.139, 9.537], [2.296, 5.664, 12.584], [0.138, 5.9, 6.462], [1.889, 1.726, 8.533], [3.038, 9.361, 13.402], [4.656, 7.613, 8.643], [2.331, 6.598, 8.541], [2.429, 8.911, 16.254], [7.977, 3.7, 9.809], [2.177, 0.62, 5.857], [10.296, 10.442, 9.139], [6.706, 6.812, 12.704], [1.668, 1.691, 11.914], [9.956, 3.08, 11.713], [8.821, 9.131, 5.78], [3.919, 3.954, 6.21], [5.776, 3.847, 8.257], [0.394, 7.495, 6.112], [2.238, 0.575, 7.466], [6.264, 9.827, 5.597], [5.248, 10.153, 11.592], [7.304, 8.705, 6.225], [3.132, 1.937, 11.259], [1.016, 6.063, 9.328], [5.322, 9.354, 15.983], [8.79, 10.457, 9.847], [3.819, 5.943, 10.559], [1.758, 8.792, 12.521], [2.764, 4.923, 11.227], [7.601, 5.665, 6.307], [6.919, 4.729, 9.061], [1.455, 8.55, 10.949], [4.426, 9.13, 12.538], [7.612, 5.646, 7.93], [3.479, 3.506, 11.528], [9.173, 5.46, 5.861], [0.732, 9.816, 10.29], [2.057, 3.175, 7.849], [10.387, 9.056, 6.268], [2.929, 8.454, 10.29], [5.102, 0.3, 6.253], [7.445, 6.459, 11.299], [5.566, 8.991, 8.603], [1.471, 4.772, 10.225], [0.496, 2.416, 12.775], [8.502, 3.77, 11.379], [7.103, 7.134, 5.77], [7.868, 7.87, 10.609], [1.957, 2.213, 5.435], [1.617, 5.115, 13.939], [1.336, 4.87, 5.951], [5.624, 9.558, 10.111], [6.44, 5.726, 10.247], [10.306, 1.461, 13.897], [0.623, 7.22, 10.44], [2.954, 1.619, 9.7], [6.806, 10.3, 12.101], [5.065, 2.865, 18.091], [8.964, 2.384, 16.104], [1.506, 7.627, 16.544], [1.607, 7.088, 21.843], [9.158, 9.285, 12.52], [4.661, 3.693, 16.16], [8.607, 5.722, 23.319], [10.357, 4.423, 22.948], [5.109, 1.839, 21.846], [5.109, 5.719, 23.315], [10.26, 5.602, 19.222], [6.867, 6.821, 17.789], [10.397, 10.409, 19.27], [10.339, 7.29, 15.72], [6.855, 9.672, 22.945], [6.86, 4.426, 22.946], [8.445, 1.599, 19.648], [6.854, 0.192, 19.309], [6.856, 8.199, 21.553], [10.339, 1.354, 17.889], [1.606, 1.837, 21.847], [3.757, 1.295, 17.578], [1.606, 8.528, 23.368], [8.605, 0.47, 23.322], [5.262, 8.179, 17.725], [8.496, 8.129, 18.21], [10.355, 9.673, 22.946], [3.358, 2.948, 21.561], [10.357, 2.949, 21.56], [8.604, 8.528, 23.365], [5.11, 3.279, 23.372], [6.644, 1.299, 17.528], [7.63, 4.848, 14.822], [5.042, 6.888, 19.676], [5.19, 1.578, 19.734], [5.104, 0.47, 23.318], [10.357, 8.199, 21.556], [3.357, 8.2, 21.556], [1.625, 9.568, 19.501], [8.606, 7.087, 21.84], [3.463, 5.607, 19.237], [1.607, 6.369, 19.611], [5.106, 7.087, 21.841], [3.358, 4.423, 22.948], [1.746, 1.659, 19.524], [1.608, 5.718, 23.316], [8.643, 6.844, 19.775], [6.845, 5.383, 19.225], [1.771, 10.39, 16.173], [0.333, 5.984, 14.379], [10.445, 0.844, 15.849], [9.935, 9.305, 17.526], [8.608, 3.28, 23.372], [5.691, 1.478, 15.064], [10.354, 5.67, 21.36], [8.563, 9.489, 19.73], [8.607, 1.836, 21.847], [5.134, 9.52, 19.294], [1.606, 3.277, 23.375], [3.349, 0.421, 21.361], [5.097, 4.344, 19.487], [3.357, 5.672, 21.361], [10.353, 0.421, 21.362], [3.33, 0.044, 19.164], [5.106, 8.527, 23.369], [6.854, 0.421, 21.361], [8.744, 2.852, 18.075], [9.678, 6.503, 17.452], [1.604, 0.468, 23.32], [6.859, 5.671, 21.358], [6.86, 2.95, 21.558], [3.355, 9.674, 22.946], [1.254, 3.562, 13.667], [2.95, 0.404, 13.783], [2.706, 5.188, 15.123], [4.074, 6.307, 17.361], [1.544, 2.706, 18.045], [7.956, 0.074, 15.097], [2.945, 3.806, 18.344], [6.957, 6.325, 14.359], [5.354, 6.467, 15.069], [4.248, 5.366, 15.87], [7.478, 3.109, 12.408], [8.626, 4.386, 19.483], [6.907, 3.812, 17.844], [8.082, 9.522, 11.137], [8.133, 7.659, 14.904], [7.486, 2.734, 14.479], [8.658, 9.243, 14.164], [7.055, 9.384, 17.655], [10.691, 3.847, 18.294], [6.391, 0.2, 16.066], [3.366, 8.983, 17.597], [3.391, 1.644, 15.404], [10.218, 9.232, 14.957]]}, "notes_on_the_results": {"known_limit": "Where our DFT code holds a lanthanide's 4f shell in the core, it uses pslibrary's PAW files with an added f projector. That projector was set by agreement with VASP, so a repeat in VASP isn't wholly independent. "}, "run_times": ["melt and quench of 2 cells with the learned potential PET-MAD, 64 runs (167 atoms): 2,056 to 4,812 s each on 4 vCPUs (AMD EPYC, Intel Xeon).", "r²SCAN relaxation in our DFT code, 127 runs (167 atoms): 103 to 2,742 s each on 16 vCPUs (AMD EPYC, Intel Xeon).", "HSE06 single point in our DFT code, 4 runs (167 atoms): 572 to 2,752 s each on 16 vCPUs (AMD EPYC, Intel Xeon)."]}